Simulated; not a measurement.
{"formula": "Hg3SbAsS3", "space_group": "P2_1/c", "property": "effective masses", "method": {"name": "r²SCAN+rVV10 without spin–orbit coupling or phonons, as the bare bands' conductivity masses, averaged over each edge's carriers at 300 K", "program": "The DFT code and BoltzTraP2 26.3.1", "known_error": "In our tests against HSE06 with spin–orbit coupling, r²SCAN's mean masses were 8% off for the electrons of 12 semiconductors and 13% off for the holes of nine, which were mostly too light."}, "notes": ["The layers lie in the bc plane.", "A carrier's mass is the harmonic mean over directions.", "The distance to the next band is the least at one k-point, among the states within 0.1 eV of the edge.", "Spin–orbit coupling on its heavy atoms can change the masses markedly.", "Coordinates of k are in the reciprocal axes of the conventional cell.", "The remaining notes are on the crystal's structure and ground state.", "The gap in r²SCAN+rVV10 is typically 20 to 30% too narrow, by our tests."], "values": {"electron_mass_mₑ": 0.56, "electron_masses_by_direction_mₑ": {"at 16° from a": 0.38, "across that direction": 0.74}, "electron_mass_within_layers_mₑ": 0.71, "electron_density_of_states_mass_mₑ": 0.97, "effective_density_of_conduction_states_at_300_K_per_cm3": 2.4e+19, "conduction_bottom_at": "near k = (0.19, 0, −0.5)", "distance_to_the_next_conduction_band_eV": 0.0, "hole_mass_mₑ": 0.7, "hole_masses_by_direction_mₑ": {"along b": 0.32, "at 19° from c": 1.0, "at 19° from the normal to the bc plane": 4.8}, "hole_mass_within_layers_mₑ": 0.5, "hole_density_of_states_mass_mₑ": 1.3, "effective_density_of_valence_states_at_300_K_per_cm3": 3.6e+19, "valence_top_at": "zone-boundary point k = (0.5, 0, 0)", "distance_to_the_next_valence_band_eV": 0.0}, "structure": {"cell": {"a": 11.619, "b": 4.4, "c": 19.262, "beta": 125.19}, "sites": [["Hg", "4e", 0.0553, 0.2311, 0.4249], ["Hg", "4e", 0.2029, 0.7137, 0.3127], ["Hg", "4e", 0.2998, 0.135, 0.6813], ["Sb", "4e", 0.409, 0.6885, 0.5514], ["As", "4e", 0.0942, 0.1499, 0.6916], ["S", "4e", 0.1834, 0.6096, 0.5369], ["S", "4e", 0.3114, 0.0644, 0.4306], ["S", "4e", 0.4952, 0.0517, 0.6687]], "relaxed_in": "r²SCAN+rVV10", "starting_structure": "a measured one from the Crystallography Open Database"}, "ground_state": {"method": "r²SCAN+rVV10", "program": "dft", "energy_above_hull_meV_per_atom": 0, "magnetic_order": "none"}, "run_times": {"this_property": ["r²SCAN+rVV10 single point with band energies, 7 runs (32 atoms, 12 k-points): from 15 s (bands at 1 k-point) to 7.8 min (bands at 320 k-points) on 16 vCPUs (Intel Xeon), summing to 25 min.", "BoltzTraP2, band interpolation and Boltzmann transport (32 atoms, 9 bands, 679 irreducible k-points): 11 s on 4 vCPUs (AMD EPYC).", "Together these used 6.7 vCPU-hours."]}}